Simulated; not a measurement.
{"formula": "Li2Pd3P", "space_group": "R-3m", "property": "optical response and colour of a metal", "method": {"name": "r²SCAN", "program": "dft", "known_error": "In our tests on 21 metals, its reflectance near 633 nm missed the measured one by 4 percentage points in the median, but by 19 to 28 in copper, TiN and AuAl₂, and in an earlier test by 38 in VN."}, "notes": ["The spectrum is that of independent particles, without local fields or spin–orbit coupling. The free electrons' damping isn't calculated, but taken as 0.1 eV. The transitions between bands are smeared by 0.1 eV, and their lifetimes, which would smooth peaks and dips, are left out.", "A reflectance is a flat surface's at normal incidence, and the colour is that of its mirror reflection in daylight. They and ε are means over polarisations. The film is free-standing and has that mean ε, and the sunlight is AM1.5G. The sphere is far smaller than the wavelength, and a value for a range is a mean over photon energy. The dip is the lowest clear local minimum from 390 to 750 nm, and its place is only rough.", "The lowest plasmon is taken as the first energy at which ε₁ rises through zero with an ε₂ under 2, or under 5 if that zero is sharp. The strongest peak of energy loss can lie far higher. Over 8 eV ε₁ often grazes zero, so the plasmon can be many eV wide, and another zero could have counted. Its energy hasn't been tested against measurement."], "structure": {"cell": {"a": 5.415, "c": 10.739}, "sites": [["Li", "6c", 0, 0, 0.3752], ["Pd", "9d", 0.5, 0, 0.5], ["P", "3a", 0, 0, 0]], "relaxed_in": "r²SCAN", "starting_structure": "a calculated one from the Open Quantum Materials Database"}, "values": {"unscreened_plasma_energy_of_free_electrons_eV": 4.57, "least_unscreened_plasma_energy_over_polarisations_eV": 4.36, "polarisation_of_plasmon_and_onset": "along c", "lowest_plasmon_eV": 17.47, "interband_onset_eV": null, "reflectance_percent": {"450 nm": 45, "550 nm": 47, "633 nm": 40, "650 nm": 40}, "permittivity_at_633_nm": {"ε1": 3.2, "ε2": 12}, "dip_in_reflectance": {"wavelength_nm": 660, "reflectance_percent": 40}, "interband_ε2": {"0.5 eV": 50, "0.75 eV": 30, "1 eV": 16, "1.25 eV": 11, "1.5 eV": 9.4, "2 eV": 12, "3 eV": 11, "5 eV": 5.1}, "colour_CIELAB": {"L*": 73, "a*": -4, "b*": 0, "C*": 4}, "sunlight_absorbed_by_an_opaque_piece_percent": 45, "daylight_through_a_10_nm_film_percent": 32, "width_of_hyperbolic_range_eV": 0.0, "absorption_of_a_small_sphere_in_water_um2_per_um3": {"400 to 700 nm": 19, "700 to 1350 nm": 11}, "mean_interband_ε2_from_800_to_2500_nm": 21}, "ground_state": {"method": "r²SCAN", "program": "dft", "energy_above_hull_meV_per_atom": 45, "magnetic_order": "none"}, "notes_on_the_results": {"notes": ["The free electrons' plasma energy is 4.57 eV (4.4 across c and 5.0 along c). The plasmon is given for light polarised along c, where the crystal conducts best. That polarisation's ε₁ first rises through zero at 1.89 eV, but with an ε₂ of 14 that is too damped to count as a plasmon. The lowest zero that is sharp, or has little loss, is the plasmon at 17.47 eV.", "Up to 8 eV, the mean ε₂ of the transitions between bands has a local peak of 15 at 2.2 eV. For light polarised along c, the ε₂ of the transitions between bands is already over 1 at 0.3 eV, the lowest energy that is looked at, so no onset is given. A clear window, in which it stays under 1 just above the plasmon, is looked for only where the plasmon lies under 5 eV.", "At 633 nm, depending on the polarisation, it reflects 38% across c and 46% along c, a contrast of 9 points by the unrounded values.", "Between 0.5 and 5 eV, a small sphere of it in water absorbs with its most prominent peak at 1.49 eV, where its cross-section for each volume is 18 μm² per μm³ and ε is −2.4 + 7.4i for the polarisation that absorbs most. By 5 eV that cross-section has risen further, to 78. The sphere's plasmon needs ε₁ near −3.5 and a small ε₂.", "From 6.09 eV to 7.09 eV, ε₁ is negative for one polarisation and positive for another, and that is the widest of several such stretches. But to count as hyperbolic it has to be larger in size than ε₂ in both, and no such range is 0.05 eV wide. Within that stretch it comes nearest at 6.84 eV, where ε is 0.47 + 2.9i across c and −0.54 + 3.3i along c.", "The remaining notes are on the crystal's structure and ground state.", "The crystal lies 45 meV per atom above another structure of this formula, one built by analogy with a form of Li₂Pd₃B, in space group P4_332."]}, "run_times": {"this_property": ["r²SCAN single point with independent-particle optics (6 atoms, 676 k-points, 338-point k-mesh for the optics, 77 bands, k·p interpolation between the k-points): 46 s on 4 vCPUs (Intel Xeon)."]}}